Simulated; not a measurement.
{"material": "amorphous Si₀.₆Ti₀.₄O₂ on Ge", "family": "amorphous insulators on silicon, germanium and other cubic channels", "design": {"channel": "Ge", "host": "Si", "guest": "Ti", "share": 0.4, "nitrogen": 0}, "what": "one cell of amorphous Si₀.₆Ti₀.₄O₂", "formula": "Ti15O74Si22", "method": "Quenched from the melt with the learned potential PET-MAD, which also gave the vibrations, and relaxed with its cell in r²SCAN (our DFT code). The gap with vibrations is from one snapshot, so its difference from the gap at rest is noisy. A gap is at Γ. It passes over one filled level for every 20 anions, and up to as many empty ones that are spread over fewer than ten atoms. The optical permittivity is from r²SCAN in VASP.", "check_against_measurements": {"summary": "This method failed its check, against internal photoemission from one group on 12 channels and photoemission from seven groups on silicon. Between channels, a change in the insulator's conduction edge over the channel's valence edge was 0.68 eV off (root mean square), where 0.5 was allowed and predicting no change gives 0.70. A change of insulator was 0.69 eV off for electrons, against 0.64, and 0.87 for holes, against 0.92. Without silica, both were about twice as far off as predicting no change. Against internal photoemission, the conduction edges of insulators other than silica lay 0.5 eV too low on silicon, on average, and 0.5 eV too high on germanium. Barriers for holes were 0.7 eV too high on average, and Al₂O₃'s and HfO₂'s on silicon 0.9 to 2.3 eV too high. Nine of the alloy channels weren't compared, SiGe among them. The channel's gap, which the barrier for electrons subtracts, is unchecked, as are the density, the permittivity and the bonds.", "properties": {}}, "caveats": ["By our own rule, a cell is partly crystallised if its cations' strongest Bragg peak is over half a perfect crystal's. Glassy ones have 0.15 to 0.4 of it, and some lie between.", "The hybrid's gaps of these glasses can miss those of real films by about 2 eV either way. Silica's is 9.9 eV against a measured 8.9 (Afanas'ev and Stesmans, 2000)."], "quench_ps": 13.8, "partly_crystallised": false, "density_g_cm3": 2.355, "optical_permittivity_zz": 2.639, "gap_ev": {"r2scan": 4.375, "hse06": 5.684, "dielectric_dependent_pbe0": 7.827, "dielectric_dependent_pbe0_with_vibrations": 7.475}, "cations": {"Si": {"anions_around": 4.0, "median_bond_angstrom": 1.622}, "Ti": {"anions_around": 4.467, "median_bond_angstrom": 1.82}}, "largest_force_left_ev_angstrom": 0.036, "structure_from_learned_potential": {"lattice_angstrom": [[12.045, 0.0, 0.0], [0.0, 12.045, 0.0], [0.0, 0.0, 12.045]], "sites_fractional": [["O", 0.3516, 0.4193, 0.3732], ["O", 0.8626, 0.6968, 0.1443], ["O", 0.0869, 0.9125, 0.0124], ["Si", 0.0345, 0.1563, 0.7005], ["O", 0.6206, 0.4292, 0.8769], ["Ti", 0.2395, 0.8015, 0.7875], ["Si", 0.5556, 0.3181, 0.9145], ["O", 0.5683, 0.7013, 0.3698], ["O", 0.6567, 0.0813, 0.6092], ["O", 0.9984, 0.5464, 0.0613], ["O", 0.7604, 0.4448, 0.4657], ["O", 0.8587, 0.7885, 0.7142], ["O", 0.2256, 0.3258, 0.0469], ["O", 0.184, 0.5498, 0.4177], ["O", 0.9092, 0.146, 0.654], ["Ti", 0.9976, 0.4284, 0.7582], ["Si", 0.5287, 0.0809, 0.5682], ["Ti", 0.7794, 0.8181, 0.172], ["O", 0.961, 0.7264, 0.9522], ["Ti", 0.1148, 0.3066, 0.1519], ["O", 0.3838, 0.6485, 0.9887], ["Si", 0.3567, 0.9134, 0.5667], ["Si", 0.9759, 0.6775, 0.0776], ["Si", 0.3362, 0.0101, 0.946], ["O", 0.4075, 0.9818, 0.0577], ["O", 0.3667, 0.2046, 0.3997], ["O", 0.1313, 0.1374, 0.6042], ["O", 0.4648, 0.1918, 0.6127], ["Si", 0.2903, 0.6136, 0.8986], ["O", 0.2277, 0.0862, 0.9775], ["O", 0.6727, 0.8734, 0.4793], ["O", 0.1222, 0.1684, 0.2108], ["Si", 0.6936, 0.3404, 0.4155], ["O", 0.0769, 0.9467, 0.2271], ["O", 0.4211, 0.8203, 0.4961], ["O", 0.7597, 0.234, 0.4652], ["Ti", 0.0961, 0.5586, 0.5371], ["O", 0.4676, 0.6306, 0.1911], ["Si", 0.138, 0.0289, 0.5212], ["O", 0.0802, 0.7917, 0.7726], ["O", 0.9251, 0.0932, 0.2544], ["Si", 0.533, 0.735, 0.2441], ["O", 0.6143, 0.723, 0.639], ["O", 0.0045, 0.5812, 0.7908], ["O", 0.972, 0.3447, 0.1072], ["Ti", 0.6323, 0.244, 0.1755], ["Si", 0.3713, 0.9296, 0.1779], ["Si", 0.1255, 0.8647, 0.1332], ["Si", 0.6876, 0.5268, 0.9421], ["O", 0.4146, 0.3187, 0.9121], ["O", 0.9745, 0.1189, 0.0218], ["O", 0.0881, 0.0694, 0.4047], ["Ti", 0.9812, 0.811, 0.6157], ["O", 0.1692, 0.3412, 0.4776], ["Si", 0.9251, 0.4393, 0.0215], ["Ti", 0.7921, 0.1235, 0.5586], ["O", 0.5932, 0.5752, 0.0264], ["O", 0.3452, 0.383, 0.595], ["O", 0.169, 0.6749, 0.9188], ["O", 0.2829, 0.2469, 0.7418], ["O", 0.0646, 0.2855, 0.7286], ["O", 0.4558, 0.8441, 0.235], ["O", 0.2908, 0.8947, 0.8911], ["O", 0.7253, 0.6186, 0.8511], ["Ti", 0.5658, 0.7728, 0.5038], ["Si", 0.4405, 0.1138, 0.3358], ["O", 0.4574, 0.9814, 0.6258], ["O", 0.7388, 0.1539, 0.1267], ["O", 0.2805, 0.8578, 0.6609], ["O", 0.4063, 0.0738, 0.8521], ["O", 0.8367, 0.014, 0.4704], ["Ti", 0.8641, 0.0762, 0.1185], ["O", 0.8879, 0.8058, 0.497], ["Si", 0.2176, 0.4238, 0.3796], ["Ti", 0.7446, 0.6894, 0.7145], ["O", 0.5238, 0.1679, 0.2441], ["O", 0.6909, 0.3367, 0.2809], ["O", 0.7935, 0.4751, 0.013], ["O", 0.0598, 0.9371, 0.581], ["O", 0.9579, 0.3943, 0.8986], ["O", 0.0546, 0.071, 0.8023], ["O", 0.2574, 0.8629, 0.1531], ["Ti", 0.0845, 0.0489, 0.9489], ["O", 0.2664, 0.9906, 0.5017], ["O", 0.8212, 0.9353, 0.0866], ["Si", 0.8005, 0.8889, 0.4391], ["O", 0.4064, 0.4553, 0.0747], ["Ti", 0.419, 0.3274, 0.4742], ["O", 0.5671, 0.231, 0.8158], ["O", 0.9619, 0.5134, 0.4915], ["O", 0.3606, 0.0283, 0.2693], ["O", 0.6399, 0.7676, 0.1694], ["O", 0.5669, 0.3452, 0.4598], ["Si", 0.056, 0.07, 0.2763], ["Si", 0.8474, 0.4875, 0.5565], ["Ti", 0.4201, 0.1974, 0.7675], ["Si", 0.0457, 0.6896, 0.856], ["O", 0.5871, 0.2957, 0.0423], ["Si", 0.3256, 0.3908, 0.9871], ["O", 0.882, 0.4099, 0.6632], ["O", 0.7949, 0.5957, 0.6132], ["O", 0.519, 0.0617, 0.4342], ["O", 0.2722, 0.4812, 0.901], ["O", 0.0737, 0.6991, 0.5749], ["O", 0.3213, 0.6719, 0.7817], ["Si", 0.4659, 0.5768, 0.0698], ["O", 0.8056, 0.8691, 0.3075], ["O", 0.134, 0.4671, 0.6612], ["Ti", 0.2081, 0.3293, 0.6291], ["O", 0.076, 0.7402, 0.1425], ["O", 0.1571, 0.3957, 0.2623]]}, "structure_after_r2scan": {"lattice_angstrom": [[11.75, -0.212, -0.362], [-0.212, 12.661, 0.064], [-0.362, 0.064, 11.958]], "sites_fractional": [["O", 0.3525, 0.4161, 0.3853], ["O", 0.8367, 0.7115, 0.1161], ["O", 0.0657, 0.9138, 0.9949], ["Si", 0.0383, 0.1649, 0.699], ["O", 0.5933, 0.4308, 0.8753], ["Ti", 0.2437, 0.8012, 0.7903], ["Si", 0.5239, 0.3253, 0.9146], ["O", 0.5546, 0.7092, 0.3789], ["O", 0.6713, 0.0727, 0.6095], ["O", 0.9801, 0.5559, 0.0843], ["O", 0.7984, 0.4151, 0.4603], ["O", 0.8731, 0.7454, 0.7019], ["O", 0.2131, 0.3341, 0.0602], ["O", 0.185, 0.533, 0.4453], ["O", 0.9071, 0.167, 0.6488], ["Ti", 0.0248, 0.4264, 0.7662], ["Si", 0.5439, 0.0931, 0.5586], ["Ti", 0.7706, 0.829, 0.1639], ["O", 0.9497, 0.7023, 0.9344], ["Ti", 0.1067, 0.3077, 0.1644], ["O", 0.391, 0.6437, 0.9833], ["Si", 0.3617, 0.9332, 0.5801], ["Si", 0.9566, 0.681, 0.0696], ["Si", 0.3389, 0.9991, 0.9513], ["O", 0.4147, 0.9747, 0.0669], ["O", 0.3857, 0.2101, 0.3834], ["O", 0.1183, 0.1311, 0.5994], ["O", 0.4964, 0.2055, 0.593], ["Si", 0.2807, 0.6132, 0.9023], ["O", 0.2311, 0.0714, 0.98], ["O", 0.6841, 0.8744, 0.4695], ["O", 0.1151, 0.1731, 0.2214], ["Si", 0.7064, 0.3319, 0.4033], ["O", 0.0596, 0.9606, 0.206], ["O", 0.4353, 0.8547, 0.5123], ["O", 0.7453, 0.2157, 0.4476], ["Ti", 0.1104, 0.5696, 0.565], ["O", 0.4702, 0.6355, 0.1917], ["Si", 0.1293, 0.0249, 0.5256], ["O", 0.0817, 0.7892, 0.7756], ["O", 0.9112, 0.0953, 0.247], ["Si", 0.5213, 0.7422, 0.2499], ["O", 0.6214, 0.7264, 0.6365], ["O", 0.0316, 0.5815, 0.7673], ["O", 0.9662, 0.3514, 0.1094], ["Ti", 0.6362, 0.2415, 0.1633], ["Si", 0.3638, 0.9296, 0.1826], ["Si", 0.1055, 0.875, 0.1215], ["Si", 0.6767, 0.5192, 0.9398], ["O", 0.3859, 0.3346, 0.9189], ["O", 0.9743, 0.1179, 0.0198], ["O", 0.0789, 0.0508, 0.4011], ["Ti", 0.9966, 0.7984, 0.6127], ["O", 0.1793, 0.3264, 0.4886], ["Si", 0.9245, 0.4479, 0.0265], ["Ti", 0.8003, 0.1186, 0.5451], ["O", 0.5975, 0.5674, 0.0338], ["O", 0.3695, 0.376, 0.6034], ["O", 0.1661, 0.6755, 0.9308], ["O", 0.2997, 0.2136, 0.7204], ["O", 0.0839, 0.2838, 0.7372], ["O", 0.4342, 0.8378, 0.2456], ["O", 0.2894, 0.8836, 0.9054], ["O", 0.7156, 0.6067, 0.8486], ["Ti", 0.5701, 0.7862, 0.5059], ["Si", 0.4481, 0.1153, 0.3264], ["O", 0.4559, 0.0209, 0.6369], ["O", 0.7369, 0.1647, 0.0956], ["O", 0.3012, 0.8715, 0.6785], ["O", 0.4091, 0.0556, 0.8558], ["O", 0.8526, 0.0088, 0.4721], ["Ti", 0.8537, 0.0785, 0.1042], ["O", 0.897, 0.8039, 0.4911], ["Si", 0.2166, 0.4181, 0.397], ["Ti", 0.7448, 0.6646, 0.7087], ["O", 0.536, 0.158, 0.2354], ["O", 0.7033, 0.3326, 0.2677], ["O", 0.7878, 0.4634, 0.0029], ["O", 0.0634, 0.9302, 0.59], ["O", 0.9789, 0.422, 0.9075], ["O", 0.0487, 0.0779, 0.7988], ["O", 0.2405, 0.8759, 0.1487], ["Ti", 0.0793, 0.0495, 0.9458], ["O", 0.263, 0.9979, 0.5129], ["O", 0.7988, 0.9442, 0.077], ["Si", 0.8144, 0.8898, 0.4326], ["O", 0.399, 0.4644, 0.0865], ["Ti", 0.4361, 0.3234, 0.4735], ["O", 0.5389, 0.2347, 0.8244], ["O", 0.9646, 0.5423, 0.522], ["O", 0.3603, 0.0276, 0.2687], ["O", 0.6258, 0.7876, 0.1795], ["O", 0.5813, 0.357, 0.4437], ["Si", 0.0456, 0.0709, 0.2713], ["Si", 0.8532, 0.4797, 0.566], ["Ti", 0.4302, 0.1559, 0.7447], ["Si", 0.0463, 0.6826, 0.8489], ["O", 0.5681, 0.3024, 0.0431], ["Si", 0.3103, 0.4017, 0.9987], ["O", 0.9011, 0.4076, 0.6723], ["O", 0.7631, 0.5578, 0.6136], ["O", 0.5249, 0.0601, 0.4294], ["O", 0.2495, 0.4881, 0.9121], ["O", 0.1089, 0.7119, 0.5757], ["O", 0.3032, 0.6681, 0.7816], ["Si", 0.4692, 0.5766, 0.0741], ["O", 0.8215, 0.874, 0.2998], ["O", 0.1572, 0.4599, 0.6693], ["Ti", 0.232, 0.33, 0.6357], ["O", 0.0536, 0.7558, 0.1355], ["O", 0.1463, 0.3941, 0.2784]]}, "run_times": ["r²SCAN and HSE06 on the channel's crystal in our DFT code (8 atoms): 44 s on 16 vCPUs (Intel Xeon).", "melt, quench and vibrations of the glass with PET-MAD, 6 runs (111 atoms): 844 to 1,694 s each on 4 vCPUs (AMD EPYC, Intel Xeon).", "r²SCAN relaxation of the glass in our DFT code, 6 runs (111 atoms): 128 to 650 s each on 16 vCPUs (AMD EPYC).", "levels of the glass in our DFT code, once with HSE06 and twice with dielectric-dependent PBE0, 6 runs (111 atoms): 292 to 588 s each on 16 vCPUs (AMD EPYC, Intel Xeon).", "melt and quench of the insulator on the channel with PET-MAD, 10 runs (239 atoms): 868 to 1,263 s each on 16 vCPUs (AMD EPYC).", "r²SCAN relaxation of the stack in our DFT code, 10 runs (239 atoms): 219 to 522 s each on 16 vCPUs (AMD EPYC, Intel Xeon)."]}